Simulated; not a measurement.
{"formula": "CuInF6", "space_group": "C2/m", "property": "effective masses", "method": {"name": "r²SCAN+rVV10 without spin–orbit coupling or phonons, as the bare bands' conductivity masses, averaged over each edge's carriers at 300 K", "program": "The DFT code and BoltzTraP2 26.3.1"}, "notes": ["A carrier's mass is the harmonic mean over directions.", "The distance to the next band is the least at one k-point, among the states within 0.1 eV of the edge.", "Spin–orbit coupling on its heavy atoms can change the masses markedly.", "The moments are held in their order, which a real crystal may have lost at 300 K. Another order, even of nearly the same energy, can halve or double a heavy mass.", "Values are capped at 50 mₑ. A heavier mass is only rough, and the interpolation's noise can make it far too light.", "The remaining notes are on the crystal's structure and ground state.", "Without a U, the gap in r²SCAN+rVV10 of a compound with moments on an open d shell can be several times too narrow.", "r²SCAN+rVV10 can choose the wrong magnetic order, or give one to a crystal that really has none."], "caution": "Some of these results are doubtful; see the notes after them.", "structure": {"cell": {"a": 5.035, "b": 8.075, "c": 4.945, "beta": 103.21}, "sites": [["Cu", "2a", 0, 0, 0], ["In", "2d", 0, 0.5, 0.5], ["F", "4i", 0.2596, 0, 0.7849], ["F", "8j", 0.2139, 0.1557, 0.2448]], "relaxed_in": "r²SCAN+rVV10", "starting_structure": "a calculated one from the Alexandria database"}, "values": {"electron_mass_mₑ": 16, "electron_masses_by_direction_mₑ": {"along a": 6.0, "along b": "over 50", "normal to the ab plane": "over 50"}, "electron_mass_within_layers_mₑ": 12, "electron_density_of_states_mass_mₑ": 17, "effective_density_of_conduction_states_at_300_K_per_cm3": 1.8e+21, "distance_to_the_next_conduction_band_of_its_spin_eV": 0.0, "hole_mass_mₑ": 11, "hole_masses_by_direction_mₑ": {"along b": 4.8, "at 9° from a": 23, "at 9° from the normal to the ab plane": "over 50"}, "hole_mass_within_layers_mₑ": 38, "hole_density_of_states_mass_mₑ": 14, "effective_density_of_valence_states_at_300_K_per_cm3": 1.3e+21, "distance_to_the_next_valence_band_of_its_spin_eV": 0.0}, "ground_state": {"method": "r²SCAN+rVV10", "program": "dft", "energy_above_hull_meV_per_atom": 68, "magnetic_order": "antiferromagnetic"}, "notes_on_the_results": {"notes": ["Electrons: 5.95 mₑ along a, 73 along b and 520 normal to the ab plane, with a harmonic mean of 16.3. Within the layers the mass runs from 5.95 mₑ along a to 520 normal to the ab plane, with a harmonic mean of 11.8, or 10.6 with the heavier counted as 50. Their density-of-states mass, with all bands and valleys, is 17.1 mₑ. At the edge's own wavevector, the next band of its spin lies 0.13 eV higher. Among the states within 0.1 eV of the edge, that vertical distance falls to zero.", "Holes: 4.78 mₑ along b, 22.7 at 9° from a and 120 at 9° from the normal to the ab plane, with a harmonic mean of 11.5. Within the layers the mass runs from 22.7 mₑ at 9° from a to 120 at 9° from the normal to the ab plane, with a harmonic mean of 38.0, or 31.2 with the heavier counted as 50. Their density-of-states mass, with all bands and valleys, is 14.2 mₑ. At the edge's own wavevector, the next band of its spin lies 0.06 eV lower. Among the states within 0.1 eV of the edge, that vertical distance falls to zero.", "The gap of these bands, 2.06 eV, is well under HSE06's, 3.91, but HSE06 can overstate the gaps of such compounds, so either may be the nearer.", "The magnetic cell is twice as large as the crystal's primitive cell. That folds the bands, so the next band can be the same one, brought from another wavevector.", "The remaining notes are on the crystal's structure and ground state.", "Another structure of this formula, one from Alexandria in space group R-3, lies 56 meV per atom below the crystal."], "on_the_method": {"known_error": "We have no test on magnets or on bands as narrow as its electrons' and holes', whose masses depend strongly on the functional, and whose real carriers often hop as small polarons."}}, "run_times": {"this_property": ["r²SCAN+rVV10 single point with band energies, 6 runs (16 atoms, 189 k-points, spin-polarised): from 9 s (bands at 1 k-point) to 35 s (bands at 320 k-points) on 16 vCPUs (AMD EPYC), summing to 2.4 min.", "BoltzTraP2, band interpolation and Boltzmann transport (16 atoms, 14 bands, 410 irreducible k-points): 12 s on 4 vCPUs (AMD EPYC).", "Together these used 39 vCPU-minutes."]}}